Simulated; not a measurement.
{"formula": "Co2(PO4)F", "space_group": "C2/c", "property": "Bader charges", "method": {"name": "r²SCAN+U (U = 2.3 eV on Co), with Bader's analysis of the density", "program": "our DFT code", "known_error": "In our tests on over 100 crystals, our DFT code's and VASP's mean charges of an element differed by 0.01 e in the median, and by about 0.3 e at most, in perchlorates, where our DFT code's match a calculation with all the electrons."}, "notes": ["A Bader charge is not an oxidation state: in a salt it's usually smaller, and in an alloy it also counts how the atoms share the space.", "Our own script averages the atoms' charges, and gives any maximum of the density on a bond between two like atoms of a non-metal or metalloid to those atoms.", "The remaining notes are on the crystal's structure and ground state.", "In our tests on oxides, the gap in r²SCAN with a U missed measured ones by 0.5 eV on average, and was about as often too wide as too narrow.", "r²SCAN+U can choose the wrong magnetic order, or give one to a crystal that really has none."], "structure": {"cell": {"a": 13.042, "b": 6.408, "c": 9.776, "beta": 119.23}, "sites": [["Co", "8f", 0.0577, 0.2204, 0.0039], ["Co", "8f", 0.1547, 0.3987, 0.356], ["P", "8f", 0.1759, 0.0979, 0.8085], ["O", "8f", 0.0802, 0.0406, 0.6414], ["O", "8f", 0.1321, 0.2857, 0.8649], ["O", "8f", 0.1952, 0.0847, 0.421], ["O", "8f", 0.2109, 0.3449, 0.1941], ["F", "8f", 0.0094, 0.3937, 0.3874]], "relaxed_in": "r²SCAN+U (U = 2.3 eV on Co)", "starting_structure": "a calculated one from the Materials Project"}, "values": {"mean_charges_e": {"Co": 1.5, "P": 3.89, "O": -1.52, "F": -0.79}, "mean_basin_volumes_Å3": {"Co": 9.9, "P": 2.7, "O": 13.5, "F": 12.7}}, "ground_state": {"method": "r²SCAN+U", "program": "our DFT code", "energy_above_hull_meV_per_atom": 0, "magnetic_order": "antiferromagnetic"}, "run_times": {"this_property": ["Our DFT code, r²SCAN+U single point with Bader charges (32 atoms, 120 k-points, spin-polarised): 2.0 min on 16 vCPUs (AMD EPYC)."]}}